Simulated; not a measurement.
{"formula": "AgHg2PaI6", "space_group": "P-3m1", "property": "Bader charges", "method": {"name": "r²SCAN+rVV10, with Bader's analysis of the density", "program": "our DFT code", "known_error": "In our tests on over 100 crystals, our DFT code's and VASP's mean charges of an element differed by 0.01 e in the median, and by about 0.3 e at most, in perchlorates, where our DFT code's match a calculation with all the electrons."}, "notes": ["A Bader charge is not an oxidation state: in a salt it's usually smaller, and in an alloy it also counts how the atoms share the space.", "Our own script averages the atoms' charges, and gives any maximum of the density on a bond between two like atoms of a non-metal or metalloid to those atoms.", "The values leave out spin–orbit coupling.", "The remaining notes are on the crystal's structure and ground state.", "Few compounds of Pa have been made, so a missing competing phase is likelier than usual.", "Where empty 5f levels set the gap, that in r²SCAN+rVV10 can be far narrower than a hybrid functional's, and we haven't tested it against measurement.", "With spin–orbit coupling a gap in r²SCAN+rVV10 is usually too narrow, so it needn't be nearer the real one than the gap without."], "structure": {"cell": {"a": 8.168, "c": 6.945}, "sites": [["Ag", "1a", 0, 0, 0], ["Hg", "2d", "1/3", "2/3", 0.2335], ["Pa", "1b", 0, 0, 0.5], ["I", "6i", 0.1704, 0.8296, 0.7439]], "relaxed_in": "r²SCAN+rVV10", "starting_structure": "a calculated one from the Alexandria database"}, "values": {"mean_charges_e": {"Ag": 0.34, "Hg": -0.01, "Pa": 2.11, "I": -0.41}, "mean_basin_volumes_Å3": {"Ag": 19.6, "Hg": 44.9, "Pa": 20.4, "I": 45.2}}, "ground_state": {"method": "r²SCAN+rVV10", "program": "our DFT code", "energy_above_hull_meV_per_atom": 54, "magnetic_order": "none"}, "run_times": {"this_property": ["Our DFT code, r²SCAN+rVV10 single point with Bader charges (10 atoms, 150 k-points): 96 s on 4 vCPUs (Intel Xeon)."]}}